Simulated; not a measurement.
{"formula": "Ca2NiPt3Ge4", "space_group": "P-4m2", "property": "orbital make-up of the electronic states", "method": {"name": "r²SCAN, with Löwdin's projections of the states", "program": "our DFT code", "known_error": "In our tests on 61 crystals, our DFT code and VASP agreed within 0.05 eV on a centre and 1 point on a share nine times in ten, but another choice of orbitals often changes a share by 10 to 60% of itself, and typically moves a centre by 0.1 eV, or by 0.3 for an early metal's d and 0.7 for a metal's p."}, "notes": ["Our DFT code projects the states on free atoms' orbitals, made orthogonal by Löwdin's method, and our own script averages over energy, so counts and shares are approximate.", "A shell's centre is the mean energy of the middle 80% of its filled states, over all its element's atoms, and its marks are the means around their 10% and 90% points. Its count includes its share of the bonds, so a formally empty shell has one too.", "Energies are from the Fermi level, and states are counted down to −12 eV, or −17 for Ge 4s and Ge 4p. A shell may have gaps between its marks, so its centre is a mean and needn't be a level. Weight in a distant band can pull a mark far out, and the centre too.", "Densities of states are of both spins, and are converged to about 5%, except beside narrow peaks and in dips. Those at the Fermi level are averaged over about 0.1 eV, so beside a steep edge they take in its tail.", "The rest of the states lies in shells that aren't named, such as most elements' outer s, or in no orbital, as between the atoms. Most metals' empty p shells aren't projected on, so their neighbours' counts and shares take in part of that weight.", "The empty d shell of Ca is projected on for the shares, and not for the counts.", "The d shell of Ca is wide enough to take in part of the neighbours' states, so its weight at the Fermi level can be too high.", "These states are calculated without spin–orbit coupling, which would split Pt 5d."], "structure": {"cell": {"a": 4.231, "c": 10.193}, "sites": [["Ca", "2g", 0, 0.5, 0.2468], ["Ni", "1a", 0, 0, 0], ["Pt", "1b", 0.5, 0.5, 0], ["Pt", "2g", 0, 0.5, 0.6324], ["Ge", "1c", 0.5, 0.5, 0.5], ["Ge", "1d", 0, 0, 0.5], ["Ge", "2g", 0, 0.5, 0.876]], "relaxed_in": "r²SCAN", "starting_structure": "a calculated one from the Alexandria database"}, "values": {"filled_shells": {"Ni 3d": {"electrons_per_atom": 8.9, "centre_eV": -1.83, "lower_mark_eV": -3.0, "upper_mark_eV": -0.8}, "Pt 5d": {"electrons_per_atom": 9.0, "centre_eV": -4.07, "lower_mark_eV": -5.9, "upper_mark_eV": -2.0}, "Ge 4s": {"electrons_per_atom": 1.5, "centre_eV": -9.18, "lower_mark_eV": -11.3, "upper_mark_eV": -2.7}, "Ge 4p": {"electrons_per_atom": 3.1, "centre_eV": -3.8, "lower_mark_eV": -6.8, "upper_mark_eV": -0.6}}, "states_at_the_fermi_level_per_eV_per_atom": 0.46, "mean_states_per_eV_per_atom_in_ranges_from_the_fermi_level": {"−1.5 to 0 eV": 0.52, "−0.3 to 0 eV": 0.54, "0 to 0.3 eV": 0.43, "0 to 1.5 eV": 0.38}, "shares_at_the_fermi_level_percent": {"Ge 4p": 36, "Pt 5d": 20, "Ni 3d": 17, "Ca 3d": 15, "Ge 4s": 4, "the rest": 8}, "states_at_the_fermi_level_per_eV_per_atom_of_its_element": {"Ca 3d": 0.34, "Ni 3d": 0.77, "Pt 5d": 0.31, "Ge 4s": 0.05, "Ge 4p": 0.41}}, "ground_state": {"method": "r²SCAN", "program": "our DFT code", "energy_above_hull_meV_per_atom": 19, "magnetic_order": "none"}, "notes_on_the_results": {"notes": ["Within 1.5 eV of the Fermi level the density of states, per eV and atom and averaged over about 0.1 eV, is highest (0.95) at the lower end of that range. Within 1.5 eV of the Fermi level it is lowest (0.23) at the upper end of that range."]}, "run_times": {"this_property": ["Our DFT code, r²SCAN single point with density of states, 2 runs (10 atoms, 324 k-points, 1,792-point k-mesh for the density of states): 33 to 34 s each on 16 vCPUs (AMD EPYC).", "Of these, the runs added for the analysis of the shells (methods run: r²SCAN) used 9.1 vCPU-minutes.", "Of these, the runs added for the analysis of the Fermi level (methods run: r²SCAN) used 8.8 vCPU-minutes.", "A calculation may also rest on runs that weren't added for it."]}}